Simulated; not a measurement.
{"formula": "Cu", "space_group": "P6_3/mmc", "property": "orbital make-up of the electronic states", "method": {"name": "r²SCAN, with Löwdin's projections of the states", "program": "our DFT code", "known_error": "In our tests on 61 crystals, our DFT code and VASP agreed within 0.05 eV on a centre and 1 point on a share nine times in ten, but another choice of orbitals often changes a share by 10 to 60% of itself, and typically moves a centre by 0.1 eV, or by 0.3 for an early metal's d and 0.7 for a metal's p."}, "notes": ["Our DFT code projects the states on free atoms' orbitals, made orthogonal by Löwdin's method, and our own script averages over energy, so counts and shares are approximate.", "A shell's centre is the mean energy of the middle 80% of its filled states, over all its element's atoms, and its marks are the means around their 10% and 90% points. Its count includes its share of the bonds, so a formally empty shell has one too.", "Energies are from the Fermi level, and states are counted down to −12 eV. A shell may have gaps between its marks, so its centre is a mean and needn't be a level. Weight in a distant band can pull a mark far out, and the centre too.", "Densities of states are of both spins, and are converged to about 5%, except beside narrow peaks and in dips. Those at the Fermi level are averaged over about 0.1 eV, so beside a steep edge they take in its tail."], "caution": "Some of these results are doubtful; see the notes after them.", "structure": {"cell": {"a": 2.527, "c": 4.14}, "sites": [["Cu", "2c", "1/3", "2/3", 0.25]], "relaxed_in": "r²SCAN", "starting_structure": "a calculated one from the Open Quantum Materials Database"}, "values": {"filled_shells": {"Cu 3d": {"electrons_per_atom": 9.8, "centre_eV": -2.99, "lower_mark_eV": -4.6, "upper_mark_eV": -1.7}}, "states_at_the_fermi_level_per_eV_per_atom": 0.31, "mean_states_per_eV_per_atom_in_ranges_from_the_fermi_level": {"−1.5 to 0 eV": 0.35, "−0.3 to 0 eV": 0.33, "0 to 0.3 eV": 0.29, "0 to 1.5 eV": 0.26}, "shares_at_the_fermi_level_percent": {"Cu 3d": 33, "the rest": 67}, "states_at_the_fermi_level_per_eV_per_atom_of_its_element": {"Cu 3d": 0.1}}, "ground_state": {"method": "r²SCAN", "program": "our DFT code", "energy_above_hull_meV_per_atom": 9, "magnetic_order": "none"}, "notes_on_the_results": {"notes": ["Within 1.5 eV of the Fermi level the density of states, per eV and atom and averaged over about 0.1 eV, is highest (0.65) at the lower end of that range. Within 1.5 eV of the Fermi level it is lowest (0.23) at +1.40 eV.", "The rest of the states lies in shells that aren't named, such as most elements' outer s, or in no orbital, as between the atoms. At the Fermi level it is so large that the named shells are a poor description. Most metals' empty p shells aren't projected on, so their neighbours' counts and shares take in part of that weight.", "The remaining notes are on the crystal's structure and ground state.", "Another structure of this formula, a measured one (COD 9013014) in space group Fm-3m, lies 9 meV per atom below the crystal."]}, "run_times": {"this_property": ["Our DFT code, r²SCAN single point with density of states (2 atoms, 2,304 k-points, 14,400-point k-mesh for the density of states): 8 s on 4 vCPUs (AMD EPYC)."]}}